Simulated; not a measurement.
{"formula": "RbHgPd2F8", "space_group": "P-1", "property": "magnetic ground state among collinear orders", "method": {"name": "r²SCAN", "program": "dft", "known_error": "On insulators without a U in our tests, it told rightly whether a magnet has a net moment or is an antiferromagnet in 124 of 135, missed measured ordered moments by 0.4 μB on average, and gave an order to 9 of 22 that really have none. Its competing phases and elements may have used any of our builds. Put on one zero, their energies agreed within 0.13 meV per atom in nine of ten, but about one magnetic run in fifty ended in another state."}, "notes": ["The moments are spins alone, and a site's is that within a sphere whose radius is about 0.4 of its atom's shortest bond.", "A label such as F3 counts that element's sites, in the structure's order.", "The values with spin–orbit coupling rest on a further run, with no atom moved and the spins started along c. All the others leave it out."], "caution": "Some of these results are doubtful; see the notes after them.", "values": {"magnetic_order": "ferromagnetic", "kind_of_order_is_decided_in_this_method": false, "net_moment_μB_per_formula_unit": 1.0, "magnetisation_T": 0.059, "site_moments_μB": {"Pd": 0.3, "F3": 0.06}, "with_spin_orbit": {"sizes_of_spin_moments_μB": {"Pd": 0.29}, "net_spin_moment_μB_per_formula_unit": 0.96}, "without_it_on_the_same_k_points": {"sizes_of_spin_moments_μB": {"Pd": 0.3}, "net_spin_moment_μB_per_formula_unit": 1.0}, "list_of_orders": [{"order": "spins opposed in none of the Pd–Pd pairs at 3.66 Å, all at 4.37 Å, none at 5.26 Å and all at 6.31 Å", "energy_meV_per_magnetic_atom": 0.0}, {"order": "parallel spins", "energy_meV_per_magnetic_atom": 0}, {"order": "spins opposed in none of the Pd–Pd pairs at 3.66 Å, half at 4.37 Å, half at 5.26 Å and none at 6.31 Å", "energy_meV_per_magnetic_atom": 0.0}, {"order": "spins opposed in none of the Pd–Pd pairs at 3.66 Å, all at 4.37 Å, all at 5.26 Å and none at 6.31 Å", "energy_meV_per_magnetic_atom": 0.1}, {"order": "spins opposed in all of the Pd–Pd pairs at 3.66 Å, none at 4.37 Å, none at 5.26 Å and none at 6.31 Å", "energy_meV_per_magnetic_atom": 51}]}, "structure": {"cell": {"a": 4.374, "b": 5.255, "c": 8.796, "alpha": 84.27, "beta": 88.8, "gamma": 81.29}, "sites": [["Rb", "1a", 0, 0, 0], ["Hg", "1b", 0, 0, 0.5], ["Pd", "2i", 0.4907, 0.5014, 0.2918], ["F", "2i", 0.1018, 0.7393, 0.3111], ["F", "2i", 0.125, 0.7396, 0.7282], ["F", "2i", 0.4157, 0.279, 0.4793], ["F", "2i", 0.4367, 0.2991, 0.8962]], "relaxed_in": "r²SCAN", "starting_structure": "a calculated one from the Alexandria database"}, "ground_state": {"method": "r²SCAN", "program": "dft", "energy_above_hull_meV_per_atom": 82}, "notes_on_the_results": {"notes": ["By their coarse meshes of k-points, the list's energies can be several meV off.", "The magnetic order is undecided, since the lowest states are too close to rank with confidence. One of them has opposed spins and no net moment, and the values are for another.", "This is the lowest state found from 20 collinear starts. The list's distances and energies, per Pd, are from rougher runs with fewer k-points, on the structure relaxed from parallel spins. With the full k-points, and relaxed only where that promised a gain, the best other state lies within 0.1 meV per Pd of it. The gap depends on the order: in r²SCAN and on the same k-points, another state, with opposed spins and no net moment, has a gap that is 0.07 eV wider. In the rougher runs, an opposed order at +0.6 meV per Pd has a gap in r²SCAN that is 0.14 eV wider than parallel spins'. The list leaves out further states, from +0.1 up.", "In r²SCAN, a gap as narrow as this crystal's is often half the real one, or less."]}}